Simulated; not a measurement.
{"formula": "Ca(SH)Br", "space_group": "P6_3mc", "property": "Bader charges", "method": {"name": "r²SCAN+rVV10, with Bader's analysis of the density", "program": "our DFT code", "known_error": "In our tests on over 100 crystals, our DFT code's and VASP's mean charges of an element differed by 0.01 e in the median, and by about 0.3 e at most, in perchlorates, where our DFT code's match a calculation with all the electrons."}, "notes": ["A Bader charge is not an oxidation state: in a salt it's usually smaller, and in an alloy it also counts how the atoms share the space.", "Our own script averages the atoms' charges, and gives any maximum of the density on a bond between two like atoms of a non-metal or metalloid to those atoms.", "The remaining notes are on the crystal's structure and ground state.", "The gap in r²SCAN+rVV10 is typically 20 to 30% too narrow, by our tests."], "values": {"mean_charges_e": {"Ca": 1.56, "H": 0.02, "S": -0.79, "Br": -0.79}, "mean_basin_volumes_Å3": {"Ca": 13.9, "H": 6.8, "S": 34.1, "Br": 41.5}}, "structure": {"cell": {"a": 4.305, "c": 12.145}, "sites": [["Ca", "2b", "1/3", "2/3", 0], ["H", "2a", 0, 0, 0.2123], ["S", "2a", 0, 0, 0.1019], ["Br", "2b", "1/3", "2/3", 0.365]], "relaxed_in": "r²SCAN+rVV10", "starting_structure": "a calculated one, made by putting other elements into a structure from the Materials Project or the Crystallography Open Database and relaxing it with the learned potential PET-OMat"}, "ground_state": {"method": "r²SCAN+rVV10", "program": "our DFT code", "energy_above_hull_meV_per_atom": 29, "magnetic_order": "none"}, "run_times": {"this_property": ["Our DFT code, r²SCAN+rVV10 single point with Bader charges (8 atoms, 243 k-points): 20 s on 4 vCPUs (Intel Xeon)."]}}